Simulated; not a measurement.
{"formula": "Ag2AlBSe4", "space_group": "I-4", "property": "Raman spectrum", "method": {"name": "harmonic modes at Γ, from force constants, Born charges and Raman tensors by perturbation theory in r²SCAN, with Placzek's formula for a powder's areas at 532 nm and 300 K, off resonance", "program": "The DFT code, with our own scripts for the modes, their symmetries and their areas", "known_error": "In our tests on 40 insulators, half of 110 measured Raman lines were met within 1.4%, and nine in ten within 7%; the line of largest area was the one that is measured strongest in 8 of 10 crystals (whose spectra we took from memory), and no efficiency was set against a measured one."}, "notes": ["Strongest means of largest area. Widths aren't calculated, and a narrow line may stand taller.", "Only a few kinds of bond are examined in naming a mode's motion, so it may also stretch others.", "Stability away from Γ wasn't calculated.", "The remaining notes are on the crystal's structure and ground state.", "r²SCAN puts Cu's and Ag's filled d levels too high, so such a compound's gap is typically 0.6 to 1.1 eV too narrow, and can close."], "caution": "Some of these results are doubtful; see the notes after them.", "values": {"lines_allowed_by_symmetry": 15, "strongest_line_cm-1": 183, "strongest_line_percent_of_area": 34, "strongest_line_efficiency_1e-9_per_cm_per_sr": 900, "total_efficiency_1e-9_per_cm_per_sr": 2700, "lines": [{"frequency_cm-1": 25, "symmetry": "E", "area_percent_of_strongest": null, "kinetic_energy_and_motion": "Ag 66%, Se 32%"}, {"frequency_cm-1": 56, "symmetry": "B", "area_percent_of_strongest": 34, "kinetic_energy_and_motion": "Ag 92%"}, {"frequency_cm-1": 73, "symmetry": "B", "area_percent_of_strongest": 41, "kinetic_energy_and_motion": "Ag 55%, Se 33%"}, {"frequency_cm-1": 103, "symmetry": "E", "area_percent_of_strongest": 19, "kinetic_energy_and_motion": "Ag 57%, Se 35%"}, {"frequency_cm-1": 146, "symmetry": "E", "area_percent_of_strongest": 26, "kinetic_energy_and_motion": "Se 69%, Ag 27%; turns BSe₄ groups"}, {"frequency_cm-1": 161, "symmetry": "A", "area_percent_of_strongest": 2, "kinetic_energy_and_motion": "Se 100%; bends BSe₄ groups"}, {"frequency_cm-1": 172, "symmetry": "B", "area_percent_of_strongest": 4, "kinetic_energy_and_motion": "Se 84%; bends BSe₄ groups"}, {"frequency_cm-1": 183, "symmetry": "A", "area_percent_of_strongest": 100, "kinetic_energy_and_motion": "Se 100%; turns BSe₄ groups"}, {"frequency_cm-1": 187, "symmetry": "E", "area_percent_of_strongest": 14, "kinetic_energy_and_motion": "Se 81%; bends BSe₄ groups"}, {"frequency_cm-1": 196, "symmetry": "B", "area_percent_of_strongest": 4, "kinetic_energy_and_motion": "Se 91%; bends BSe₄ groups"}, {"frequency_cm-1": 237, "symmetry": "A", "area_percent_of_strongest": 3, "kinetic_energy_and_motion": "Se 100%; stretches B–Se symmetrically"}, {"frequency_cm-1": 338, "symmetry": "B", "area_percent_of_strongest": 1, "kinetic_energy_and_motion": "Al 74%, Se 25%; stretches Al–Se"}, {"frequency_cm-1": 348, "symmetry": "E", "area_percent_of_strongest": 2, "kinetic_energy_and_motion": "Al 78%, Se 21%; stretches Al–Se"}, {"frequency_cm-1": 523, "symmetry": "B", "area_percent_of_strongest": 22, "kinetic_energy_and_motion": "B 94%; stretches B–Se antisymmetrically"}, {"frequency_cm-1": 537, "symmetry": "E", "area_percent_of_strongest": 22, "kinetic_energy_and_motion": "B 93%; stretches B–Se antisymmetrically"}], "optical_modes_by_where_symmetry_allows_them": {"Raman": "3A", "Raman and infrared": "6B + 6E"}, "mean_electronic_permittivity": 7.03}, "structure": {"cell": {"a": 5.87, "c": 10.145}, "sites": [["Ag", "2a", 0, 0, 0], ["Ag", "2c", 0, 0.5, 0.25], ["Al", "2b", 0, 0, 0.5], ["B", "2d", 0, 0.5, 0.75], ["Se", "8g", 0.191, 0.2773, 0.635]], "relaxed_in": "r²SCAN", "starting_structure": "a calculated one from the Alexandria database"}, "ground_state": {"method": "r²SCAN", "program": "dft", "energy_above_hull_meV_per_atom": 37, "magnetic_order": "none"}, "notes_on_the_results": {"notes": ["Its lines under 50 cm⁻¹ aren't counted among the strongest, in the shares or in the efficiencies. They lie close to the laser's own line, and their areas go nearly as the inverse square of an unsure frequency. As calculated, and in percent of the strongest line above 50 cm⁻¹, the area is 25 at 25 cm⁻¹.", "In the vibration at 183 cm⁻¹, with the largest move of an atom taken as 0.1 Å, the first-order changes of length include +0.02 Å for B–Se (2.08 Å long), +0.07 Å for Al–Se (2.40 Å long) and −0.08 to −0.05 Å for Ag–Se (2.62 to 2.70 Å long, and changing most at 2.62).", "With a least direct gap of only 1.86 eV in r²SCAN, the Raman strengths are rough, and in our test a gap of 1.2 eV gave ZnO the wrong strongest line. They grow fast as a gap narrows, so any error in the gap shows in them, and a laser of 2.33 eV that is near the real gap, or above it, gives other strengths, by resonance.", "Polar modes are given at their transverse frequencies, with only the Raman area that is scattered within about 15 cm⁻¹ of those. Their longitudinal and oblique waves scatter at other frequencies, up to 554 cm⁻¹, and are left out of the lines, the total and the shares."]}, "run_times": {"this_property": ["r²SCAN DFPT Γ-point phonons, permittivity and Born charges with their ground state (8 atoms, 5×5×5 k-mesh, further k-points of its own for the field's response): 48 s on 16 vCPUs (AMD EPYC).", "r²SCAN DFPT Raman tensors and χ⁽²⁾ with their ground state (8 atoms, 4×4×4 k-mesh, 7×7×7 k-mesh for the density and further k-points of its own for the field's response): 5.2 min on 16 vCPUs (AMD EPYC).", "Together these used 95 vCPU-minutes."]}}